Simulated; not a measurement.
{"formula": "Y2WO6", "space_group": "P2_12_12_1", "property": "refractive index and optical absorption", "method": {"name": "r²SCAN by independent particles, moved to HSE06's gap, without excitons, local fields, phonons or spin–orbit coupling", "program": "dft", "known_error": "In our tests on 54 crystals with direct gaps over 1.2 eV, it missed the refractive index measured below the gap by 3% on average, while Abbe numbers were about a quarter too high, and absorption near the edge was often only half the measured."}, "notes": ["If p, d or f levels of W form a band edge, spin–orbit coupling mixes them, which can brighten a weak or forbidden transition, though not one that parity forbids.", "The onsets share the error of HSE06's gap. In our tests on 35 oxides of early transition metals to which it gave over 4 eV, HSE06's gap was always wider than the measured one, mostly an edge of absorption, by 1.0 eV on average.", "Coordinates of k are in the reciprocal axes of the conventional cell.", "The remaining notes are on the crystal's structure and ground state.", "A real form can lie above another if it is made at high pressure or temperature. DFT can also misrank two forms, as r²SCAN puts rutile above anatase, and hcp Co above bcc.", "In a wide-gap oxide of Ti, V, Nb, Ta, Mo or W, the gap in r²SCAN is typically 0 to 15% below the measured edge of absorption, by our tests."], "caution": "Some of these results are doubtful; see the notes after them.", "values": {"refractive_index_at_long_wavelengths": 2.06, "electronic_permittivity": 4.25, "refractive_index_at_589_nm": 2.11, "birefringence_at_long_wavelengths": 0.008, "birefringence_at_589_nm": 0.009, "abbe_number": 31, "onset_of_direct_absorption_at_1_per_μm_eV": 4.94, "onset_above_band_gap_eV": 0.11, "onset_of_direct_absorption_at_10_per_μm_eV": 5.2, "direct_absorption_at_589_nm_per_μm": 0, "efficiency_of_an_ideal_solar_cell_0.5_μm_thick_by_direct_absorption_percent": 0.0}, "structure": {"cell": {"a": 5.231, "b": 8.58, "c": 20.807}, "sites": [["Y", "4a", 0.0082, 0.2478, 0.3006], ["Y", "4a", 0.0427, 0.0859, 0.0652], ["Y", "4a", -0.0399, 0.2448, 0.568], ["Y", "4a", 0.0887, 0.1042, 0.8346], ["W", "4a", 0.0142, 0.4773, 0.811], ["W", "4a", 0.0675, 0.4813, 0.0569], ["O", "4a", 0.1023, 0.817, 0.4014], ["O", "4a", 0.1226, 0.8267, 0.633], ["O", "4a", 0.1791, 0.6218, 0.753], ["O", "4a", 0.2861, 0.6207, 0.0025], ["O", "4a", 0.1785, 0.1091, 0.3804], ["O", "4a", 0.2722, 0.5545, 0.8711], ["O", "4a", 0.2262, 0.3181, 0.7784], ["O", "4a", 0.2544, 0.9717, 0.7503], ["O", "4a", 0.2405, 0.3249, 0.016], ["O", "4a", 0.1851, 0.0457, 0.502], ["O", "4a", 0.208, 0.1263, 0.6407], ["O", "4a", 0.2928, 0.5482, 0.1212]], "relaxed_in": "r²SCAN", "starting_structure": "a calculated one from the Alexandria database"}, "ground_state": {"method": "r²SCAN", "program": "dft", "energy_above_hull_meV_per_atom": 25, "magnetic_order": "none"}, "notes_on_the_results": {"notes": ["Every transition is moved up by 1.09 eV, which makes the least direct gap 4.86 eV, as in HSE06. The band gap in HSE06 is 4.83 eV, and without phonons nothing is absorbed between the two.", "The transition across r²SCAN's least direct gap, at a point near k = (0.05, 0, 0), is forbidden or nearly so: its Kane energy 2|p|²/m is under 0.01 eV. The first transition at that point whose mean Kane energy is 1 eV or more lies 0.48 eV higher.", "The polarisations' onsets lie close together: their spread, from where one reaches 1 per μm to where all do, is 0.05 eV.", "Up to 12 eV, the mean ε₂, smoothed by 0.1 eV, has peaks of 5.4 at 5.9 eV and 5.7 at 10.0 eV.", "Spin–orbit coupling, which is left out, narrows the least direct gap by 0.05 eV, and may move the onsets by as much.", "The remaining notes are on the crystal's structure and ground state.", "The crystal's relaxation moved far from the starting structure.", "The crystal lies 25 meV per atom above another structure of this formula, one from the Materials Project in space group P2/c."]}, "run_times": {"this_property": ["HSE06 single point with band energies (72 atoms, 8 k-points, bands at 5 k-points): 3.1 min on 32 vCPUs (Intel Xeon).", "r²SCAN single point with independent-particle optics (72 atoms, 24 k-points, 12-point k-mesh for the optics, 612 bands, k·p interpolation between the k-points): 3.0 min on 16 vCPUs (Intel Xeon).", "r²SCAN single point with independent-particle optics (72 atoms, 24 k-points, 1 k-point for the optics, 239 empty bands): 80 s on 16 vCPUs (AMD EPYC).", "Together these used 2.8 vCPU-hours."]}}